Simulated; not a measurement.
{"formula": "La3Ag4Au4", "space_group": "Immm", "property": "orbital make-up of the electronic states", "method": {"name": "r²SCAN, with Löwdin's projections of the states", "program": "our DFT code", "known_error": "In our tests on 61 crystals, our DFT code and VASP agreed within 0.05 eV on a centre and 1 point on a share nine times in ten, but another choice of orbitals often changes a share by 10 to 60% of itself, and typically moves a centre by 0.1 eV, or by 0.3 for an early metal's d and 0.7 for a metal's p."}, "notes": ["Our DFT code projects the states on free atoms' orbitals, made orthogonal by Löwdin's method, and our own script averages over energy, so counts and shares are approximate.", "A shell's centre is the mean energy of the middle 80% of its filled states, over all its element's atoms, and its marks are the means around their 10% and 90% points. Its count includes its share of the bonds, so a formally empty shell has one too.", "Energies are from the Fermi level, and states are counted down to −12 eV, or −17 for La 5d. A shell may have gaps between its marks, so its centre is a mean and needn't be a level. Weight in a distant band can pull a mark far out, and the centre too.", "Densities of states are of both spins, and are converged to about 5%, except beside narrow peaks and in dips. Those at the Fermi level are averaged over about 0.1 eV, so beside a steep edge they take in its tail.", "The rest of the states lies in shells that aren't named, such as most elements' outer s, or in no orbital, as between the atoms. Most metals' empty p shells aren't projected on, so their neighbours' counts and shares take in part of that weight.", "The d shell of La is wide enough to take in part of the neighbours' states, so its weight in the filled states and at the Fermi level can be too high.", "The f shell of La is empty in the free atom, so its count is mixed in from other states, and its weight in the filled states and at the Fermi level depends much on the projection.", "These states are calculated without spin–orbit coupling, which would split Au 5d."], "values": {"filled_shells": {"La 5d": {"electrons_per_atom": 2.2, "centre_eV": -2.58, "lower_mark_eV": -5.9, "upper_mark_eV": -0.2}, "La 4f": {"electrons_per_atom": 0.2, "centre_eV": -2.34, "lower_mark_eV": -5.6, "upper_mark_eV": -0.1}, "Ag 4d": {"electrons_per_atom": 9.8, "centre_eV": -4.89, "lower_mark_eV": -6.1, "upper_mark_eV": -3.5}, "Au 5d": {"electrons_per_atom": 9.6, "centre_eV": -4.8, "lower_mark_eV": -6.0, "upper_mark_eV": -3.5}}, "states_at_the_fermi_level_per_eV_per_atom": 0.52, "mean_states_per_eV_per_atom_in_ranges_from_the_fermi_level": {"−1.5 to 0 eV": 0.38, "−0.3 to 0 eV": 0.5, "0 to 0.3 eV": 0.53, "0 to 1.5 eV": 0.82}, "shares_at_the_fermi_level_percent": {"La 5d": 50, "La 4f": 6, "Au 5d": 4, "Ag 4d": 3, "the rest": 37}, "states_at_the_fermi_level_per_eV_per_atom_of_its_element": {"La 5d": 0.95, "La 4f": 0.12, "Ag 4d": 0.039, "Au 5d": 0.054}}, "structure": {"cell": {"a": 3.833, "b": 4.442, "c": 30.377}, "sites": [["La", "2a", 0, 0, 0], ["La", "4j", 0.5, 0, 0.3553], ["Ag", "4i", 0, 0, 0.255], ["Ag", "4j", 0.5, 0, 0.0968], ["Au", "4i", 0, 0, 0.454], ["Au", "4j", 0.5, 0, 0.1868]], "relaxed_in": "r²SCAN", "starting_structure": "a calculated one from the Alexandria database"}, "ground_state": {"method": "r²SCAN", "program": "our DFT code", "energy_above_hull_meV_per_atom": 36, "magnetic_order": "none"}, "notes_on_the_results": {"notes": ["Within 1.5 eV of the Fermi level the density of states, per eV and atom and averaged over about 0.1 eV, is highest (1.40) at the upper end of that range. Within 1.5 eV of the Fermi level it is lowest (0.25) at the lower end of that range."]}, "run_times": {"this_property": ["Our DFT code, r²SCAN single point with density of states (11 atoms, 9×9×9 k-mesh, 17×17×17 k-mesh for the density of states): 2.9 min on 16 vCPUs (Intel Xeon)."]}}